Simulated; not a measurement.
{"formula": "Rb2(SH)I", "space_group": "P2_1/m", "property": "band gap", "method": {"name": "HSE06, without phonons or spin–orbit coupling, but for the values that name the coupling", "program": "dft", "known_error": "In our tests on crystals other than halides to which it gave 4 to 6 eV, HSE06 missed 14 measured band gaps by 0.4 eV on average, nearly always too narrow, and 28 edges of absorption by as much, either way."}, "notes": ["The change that spin–orbit coupling makes to the gap is from HSE06 made self-consistent with it."], "caution": "The crystal's structure or ground state is in some doubt; see the notes after the results.", "values": {"band_gap_eV": 4.53, "gap_type": "direct", "valence_top_at": "Γ", "conduction_bottom_at": "Γ", "least_direct_gap_eV": 4.53, "band_gap_with_spin_orbit_eV": 4.43, "least_direct_gap_with_spin_orbit_eV": 4.43}, "structure": {"cell": {"a": 7.11, "b": 5.168, "c": 9.53, "beta": 99.32}, "sites": [["Rb", "2e", 0.2142, 0.25, 0.3559], ["Rb", "2e", 0.2658, 0.25, 0.9039], ["H", "2e", 0.6347, 0.25, 0.7576], ["S", "2e", 0.7684, 0.25, 0.8752], ["I", "2e", 0.7171, 0.25, 0.3675]], "relaxed_in": "r²SCAN+rVV10", "starting_structure": "a calculated one, made by putting other elements into a structure from the Materials Project or the Crystallography Open Database and relaxing it with the learned potential PET-OMat"}, "ground_state": {"method": "r²SCAN+rVV10", "program": "dft", "energy_above_hull_meV_per_atom": 13, "band_gap_eV": 3.91, "band_gap_with_spin_orbit_eV": 3.84, "magnetic_order": "none"}, "notes_on_the_results": {"notes": ["The remaining notes are on the crystal's structure and ground state.", "The crystal's relaxation moved far from the starting structure."]}, "run_times": {"this_property": ["HSE06 single point with band energies (10 atoms, 18 k-points, bands at 6 k-points): 18 s on 16 vCPUs (Intel Xeon).", "HSE06 single point (10 atoms, 12 k-points): 6 s on 16 vCPUs (Intel Xeon).", "HSE06+SOC single point (10 atoms, 12 k-points): 31 s on 16 vCPUs (Intel Xeon).", "Together these used 15 vCPU-minutes."]}}